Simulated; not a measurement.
{"material": "amorphous Ge₁₆Ag₁₃Te₇₁", "nominal_atomic_percent": {"Ag": 13.0, "Ge": 16.0, "Te": 71.0}, "how_its_cells_were_made": "The learned potential PET-MAD-S 1.6 cooled 6 melts of about 100 atoms (starting temperature 900 to 1000 K) at 6.9 to 7.6 K/ps, under 1 GPa and with its pressure corrected to DFT's, to 45% of their starting temperature, and then to 300 K in a few ps. VASP, in r²SCAN+rVV10 without spin, then relaxed each glass's atoms and volume at 0 K. The melts were cooled under a load, which was chosen to bring six trial glasses near their measured densities. So fast a quench leaves more disorder than a real glass has, and the composition may really crystallise or unmix.", "cell": "Number 6 of 6. One cell's values scatter about the glass's.", "atoms_in_the_cell": {"Ag": 14, "Ge": 16, "Te": 73}, "structure": {"method": "A learned potential's quench, last relaxed in r²SCAN+rVV10 by our DFT code.", "cubic_cell_side_angstrom": 14.854, "positions_angstrom": {"Ag": [[13.02, 12.19, 9.26], [2.5, 0.71, 14.35], [3.53, 5.76, 6.0], [8.59, 7.89, 2.26], [1.0, 8.79, 8.34], [14.07, 7.36, 11.92], [5.61, 1.67, 2.88], [7.45, 5.48, 0.94], [10.9, 1.65, 9.57], [10.82, 13.55, 4.28], [10.92, 1.73, 13.13], [8.11, 2.23, 9.29], [8.3, 5.97, 10.82], [0.76, 14.6, 5.98]], "Ge": [[5.77, 11.97, 0.66], [14.73, 12.36, 0.11], [7.03, 13.88, 5.66], [7.6, 10.64, 12.36], [10.57, 2.39, 5.81], [1.49, 0.7, 10.29], [11.63, 7.77, 0.54], [0.09, 2.44, 11.39], [0.72, 5.08, 3.65], [11.17, 4.25, 1.63], [4.93, 3.74, 12.75], [14.77, 8.43, 1.86], [10.29, 6.81, 6.31], [4.29, 8.2, 11.46], [12.9, 5.19, 8.77], [2.99, 13.4, 2.31]], "Te": [[14.4, 7.99, 6.07], [1.35, 4.63, 12.17], [11.19, 12.29, 11.32], [8.39, 2.16, 4.4], [6.62, 5.65, 8.59], [13.48, 2.55, 9.22], [0.8, 14.53, 1.52], [10.26, 3.95, 7.96], [8.32, 14.46, 7.94], [5.33, 2.33, 10.47], [5.66, 8.48, 3.54], [12.13, 0.55, 2.3], [5.68, 14.73, 11.7], [9.81, 14.76, 11.36], [12.69, 7.18, 2.9], [3.05, 10.92, 1.48], [3.83, 8.33, 8.9], [7.78, 12.76, 13.85], [0.89, 2.43, 6.48], [10.37, 5.75, 14.24], [2.9, 14.11, 12.06], [3.12, 13.5, 4.98], [12.69, 11.17, 6.73], [13.86, 5.31, 6.17], [8.99, 10.85, 10.13], [13.43, 4.45, 0.06], [10.35, 7.94, 10.71], [3.33, 5.56, 8.76], [8.91, 3.4, 11.92], [9.81, 9.01, 4.7], [6.31, 5.74, 4.69], [10.05, 1.87, 0.92], [2.88, 8.14, 4.67], [0.46, 10.79, 2.89], [12.58, 2.78, 4.18], [7.0, 3.45, 6.68], [10.91, 14.84, 6.88], [0.23, 13.94, 8.67], [8.27, 14.05, 3.35], [12.07, 12.88, 0.51], [11.9, 8.12, 8.22], [9.87, 11.21, 6.42], [6.13, 8.1, 0.81], [11.59, 11.15, 2.65], [9.2, 5.44, 3.33], [0.6, 6.05, 9.66], [2.17, 8.06, 12.98], [5.8, 6.24, 12.4], [2.77, 3.49, 4.55], [2.89, 2.19, 8.53], [4.94, 14.57, 1.03], [5.83, 11.67, 8.63], [13.61, 13.12, 4.88], [7.77, 7.62, 6.94], [14.16, 13.72, 12.5], [13.67, 1.48, 13.51], [8.29, 8.36, 13.38], [7.15, 3.16, 14.13], [13.74, 8.86, 14.27], [5.04, 10.65, 12.04], [2.05, 10.8, 6.64], [14.25, 9.83, 10.39], [6.31, 11.37, 5.89], [12.05, 5.59, 11.36], [9.95, 9.78, 0.71], [2.18, 6.89, 2.22], [2.93, 3.43, 14.49], [3.09, 12.5, 8.53], [1.45, 10.6, 12.08], [0.42, 3.28, 1.73], [7.34, 11.45, 2.78], [5.0, 0.73, 5.48], [5.18, 4.34, 2.44]]}}, "density": {"method": "The volume that VASP's r²SCAN+rVV10 gave after the learned potential's quench.", "known_error": "It was about 4% under the measured density in 32 chalcogenide glasses and films.", "g_per_cm3": 6.07}, "thermal_conductivity": {"method": "Calculated by the harmonic theory of Allen and Feldman, in r²SCAN+rVV10 without spin, by our plane-wave PAW DFT code. That relaxed the cell's atoms again at its volume, to 0.003 eV/Å, and found its force constants by perturbation theory, at 420 eV and Γ. They were interpolated to 4×4×4 wavevectors. The long-ranged forces of the Born charges are left out in this cell, where the filled and empty levels at that k-point, which may be a defect's, lie within 0.5 eV, and the levels there are smeared by 0.05 eV. A mode's diffusivity sums its couplings to the others by the heat flux, and we gave that sum's delta function a Gaussian's standard deviation of 0.27 meV, which is four spacings of the lower half of the modes. The modes have Bose–Einstein statistics, and the structure is frozen at every temperature. Anharmonicity, the long free paths of sound waves, any electrons' heat and a film's interfaces are left out.", "known_error": "It usually reads low, and it failed its check on changes. For about 35 chalcogenide glasses and films at room temperature, it gave a median of about 0.75 of the measured value, and 0.6 to 1.15 for eight in ten. Most bulk selenides read about 0.7, as did Ge₂Sb₂Te₅, the best-measured film, while one laboratory's films and two Te-rich glasses mostly read high. It followed the changes among bulk Ge–Ga–Se glasses, but among like tellurides it did worse than assuming none. Other temperatures are unchecked, and many such glasses soften or crystallise below 600 K.", "at_300_k_w_per_m_k": 0.154, "along_x_y_and_z_at_300_k_w_per_m_k": [0.163, 0.152, 0.148], "by_temperature_w_per_m_k": {"100 K": 0.146, "150 K": 0.151, "200 K": 0.153, "250 K": 0.154, "300 K": 0.154, "400 K": 0.155, "500 K": 0.155, "600 K": 0.155}}, "run_times": ["r²SCAN+rVV10 relaxation, perturbation theory and Allen–Feldman sums in our DFT code (103 atoms): 4,802 s on 16 vCPUs (AMD EPYC)."]}